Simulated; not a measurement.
{"formula": "LuCr4Am3O12", "space_group": "Pm", "property": "band gap", "method": {"name": "HSE06, without phonons or spin–orbit coupling", "program": "our DFT code", "known_error": "We have no test on such magnets, and in our tests on four magnetic dioxides of actinides HSE06 missed the measured gap by 0.3 eV on average."}, "notes": ["Whether the gap is direct is judged in the zone of the magnetic cell, which is twice as large as the crystal's primitive cell and folds its bands.", "With americium this gap may depend on the code: in our one test, of its diiodide, VASP's was 0.4 eV narrower than our DFT code's.", "HSE06 can hold up moments and open a false gap in a compound that is really a metal, as many with one d electron or a mixed valence are.", "Excitations within a partly filled d shell can absorb light far below this gap.", "Spin–orbit coupling, which is left out, splits a partly filled f shell, and may change this gap markedly.", "The remaining notes are on the crystal's structure and ground state.", "Nearly all the compounds of Am from which the hull is built are copies of like elements' compounds, so a missing competing phase is likelier than usual.", "A partly filled 5f shell has several states in r²SCAN, and a calculation can end in one that is up to 0.1 eV per atom above the lowest, with another gap and another ranking of the magnetic orders. In our tests against measurement, r²SCAN bound trivalent americium too weakly, by about 0.8 eV for each Am atom, and tetravalent by 0.4. So it can make americium divalent where it really isn't.", "The ground state's moments on americium are the spins alone, without the orbital moments that spin–orbit coupling brings. In trivalent americium, the usual kind, the orbital moment cancels the spin, so americium may really have no moment.", "r²SCAN puts the filled 5f levels of americium too high and the empty ones too low, so the real gap may be much wider than r²SCAN's, as it was by 1.5 to 2 eV in our tests of three dioxides.", "r²SCAN+U can choose the wrong magnetic order, or give one to a crystal that really has none."], "caution": "The crystal's structure or ground state is in some doubt; see the notes after the results.", "values": {"band_gap_eV": 3.04, "gap_type": "indirect", "least_direct_gap_eV": 3.12, "band_gap_with_spin_orbit_eV": null, "sizes_of_the_largest_moments_within_atomic_spheres_μB": {"Am": 5.41, "Cr": 2.42}}, "structure": {"cell": {"a": 5.338, "b": 7.666, "c": 5.51, "beta": 90}, "sites": [["Lu", "1a", 0.0108, 0, 0.004], ["Cr", "2c", 0.022, 0.2474, 0.5656], ["Cr", "2c", 0.5197, 0.246, 0.0681], ["Am", "1a", 0.5294, 0, 0.5172], ["Am", "1b", 0.0289, 0.5, 0.1104], ["Am", "1b", 0.5141, 0.5, 0.6136], ["O", "1a", 0.1031, 0, 0.6085], ["O", "1a", 0.4129, 0, 0.0868], ["O", "1b", 0.6008, 0.5, 0.0513], ["O", "1b", 0.9415, 0.5, 0.5415], ["O", "2c", 0.2166, 0.2887, 0.8692], ["O", "2c", 0.3311, 0.2868, 0.374], ["O", "2c", 0.7218, 0.2064, 0.7704], ["O", "2c", 0.8338, 0.1961, 0.257]], "relaxed_in": "r²SCAN+U (U = 1 eV on Cr)", "starting_structure": "a guess, made by putting other elements into another crystal's structure, with its cell estimated from like compounds, by learned potentials and a fit to DFT's volumes"}, "ground_state": {"method": "r²SCAN+U", "program": "our DFT code", "energy_above_hull_meV_per_atom": 13, "band_gap_eV": 0.48, "band_gap_with_spin_orbit_eV": 0.35, "magnetic_order": "antiferromagnetic", "kind_of_order_is_decided_in_this_method": false}, "notes_on_the_results": {"notes": ["HSE06 with spin–orbit coupling isn't set up here for magnets. The change that the coupling makes in r²SCAN+U would leave a gap of 2.91 eV, but what it does to this partly filled shell there needn't hold in HSE06.", "The remaining notes are on the crystal's structure and ground state.", "The magnetic order is undecided, since the lowest states are too close to rank with confidence.", "The ground state's band edges weren't searched for again with spin–orbit coupling, so its gap with that may be too wide."]}, "run_times": {"this_property": ["Our DFT code, HSE06 single point with band energies, 2 runs (40 atoms, 16 k-points, bands at 4 k-points, spin-polarised): 10 to 14 min each on 32 vCPUs.", "Our DFT code, PBEsol+U single point, 2 runs (40 atoms, 6 k-points, spin-polarised): 41 to 58 s each on 4 vCPUs (AMD EPYC).", "Our DFT code, PBEsol+U search for the lowest filling of the orbitals (40 atoms, 6 k-points, spin-polarised, light settings): 5.3 min on 16 vCPUs (Intel Xeon).", "Together these used 14 vCPU-hours."]}}